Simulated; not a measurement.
{"title": "H* + H* → H₂(g), at facing atoms of two dimer rows (Ge–H and Sn–H) on Ge(001)-2×1", "sort": "recombinative desorption", "process": "epitaxy on Ge from the vapour, or its doping, pretreatment or contamination", "equation": "H* + H* → H₂(g)", "surface": "Ge(001)-2×1: rows of dimers, eight to a cell. It is clean but for the reacting site. The site is facing atoms of two dimer rows (Ge and Sn), which each bear H. In the equation, * marks a group on the surface.", "series": [{"series": "recombinative desorption, as the site's atoms change (reaction: H* + H* → H₂(g); crystal: Ge; face: (001)-2×1; cover of the other sites: none; site: facing atoms of two dimer rows)", "what_changes": "the site's atoms", "here": "at facing atoms of two dimer rows (Ge–H and Sn–H)"}, {"series": "recombinative desorption, as the site changes (reaction: H* + H* → H₂(g); crystal: Ge; face: (001)-2×1; cover of the other sites: none; site's atoms: Ge and Sn)", "what_changes": "the site", "here": "at facing atoms of two dimer rows (Ge–H and Sn–H)"}, {"series": "recombinative desorption, as the reaction changes (crystal: Ge; face: (001)-2×1; cover of the other sites: none; site: facing atoms of two dimer rows; site's atoms: Ge and Sn)", "what_changes": "the reaction", "here": "H* + H* → H₂(g), at facing atoms of two dimer rows (Ge–H and Sn–H)"}, {"series": "recombinative desorption, as the cover of the other sites changes (reaction: H* + H* → H₂(g); crystal: Ge; face: (001)-2×1; at facing atoms of two dimer rows (Ge–H and Sn–H))", "what_changes": "the cover of the other sites", "here": "none"}], "method": {"slab": "The slab has 7 atomic layers, and was built at the bulk's r²SCAN+rVV10 lattice constants. Its lowest two layers are held, as is the underside's ending of H. The top's reconstruction and cover were chosen, and weren't tested against others. For this record DFT relaxed all but the 64 held atoms of the slab's 146 (SnGe₁₁₁H₃₄), in a periodic cell of 16.00 by 16.00 Å at 90° (2.56 nm²) that is 25 Å high.", "dft": "Plane-wave PAW DFT in our DFT code, with a cutoff of 510 eV (around which the plane waves fade out), the single k-point (0.25, 0.25), Gaussian smearing of 0.02 eV and a dipole correction. Each gas is one molecule in a box, at the same cutoff. Structures were converged on r²SCAN+rVV10's own forces, to 0.03 eV/Å unless a doubt says otherwise, by our optimiser, in which a learned potential only chooses the next point. Each energy is then a single point with a search for lower electronic states, magnetic ones included. The values in HSE06-D3(BJ), rev-vdW-DF2 and RPBE are such single points on r²SCAN+rVV10's structures, and not those methods' own minima or saddles. RPBE has no dispersion term, so can put a state that dispersion binds, as it does a large adsorbed molecule, far too high.", "search": "Paths were searched with the potential PET-MAD (PET-MAD-S 1.6, learned from r²SCAN without spin), with D3(BJ) added. From 1 choice of reacting atoms it relaxed 95 poses with the bonds half made, tried to climb from 2 of them to saddles, and drove the bonds from 10 other starts, and found 12 paths, repeats included. 2 of the lowest paths were then tried in DFT. The record gives one that runs downhill from the gas if there is one, and otherwise the lowest, preferring those without side reactions. Each saddle has a negative curvature in DFT, and was followed down on both sides. A lower path, or another reaction altogether, may exist.", "zero_point_terms": "They are harmonic, from the vibrations of 10 atoms at and around the reacting bonds, with all the others held. Each is for r²SCAN+rVV10's own states, and needn't suit a method whose value is between others."}, "known_errors": ["This sort of step missed our check against measurements. Against 6 measured barriers to the desorption of H₂ from Si, Ge and diamond, and of HCl and HBr from Ge, with zero-point terms added and the lowest of our mechanisms for each, r²SCAN+rVV10 was off by 0.33 eV on average (15% of their mean size), and too high in 4. On the same structures the error was 0.34 eV (15%) in HSE06-D3(BJ), 0.43 eV (19%) in rev-vdW-DF2, 0.49 eV (21%) in RPBE. Of 8 differences over 0.3 eV between those cases, r²SCAN+rVV10 had the right sign in 8, and was off by 0.63 eV (39%) on average. Most of the references rest on desorption peaks with an assumed prefactor, and are uncertain by about 15%. The largest misses, on diamond, are each for one mechanism. ", "In 94 random steps of this kind, a second search with two to four times the tries found a path more than 0.1 eV lower, or one with no barrier, in 6, where barriers averaged 1.0 eV. Six slower ones hadn't ended, and neither search can find a mechanism that wasn't among its routes.", "On our structures, mostly of non-metals, VASP's single points repeated 133 of r²SCAN+rVV10's barriers to 0.008 eV on average (1% of their mean size), and 159 reaction energies to 0.012 eV (1%). A finer k-mesh moved such values by under 0.01 eV on average (under 1%), and by 0.17 eV at most.", "Energies are electronic ones, extrapolated to no smearing, with no zero-point, thermal or entropy terms and no spin–orbit coupling. They hold for this slab and coverage, and the slab's size wasn't varied for this case."], "reacting_bonds": {"site_and_mechanism": "the two groups join and leave", "bonds_to_form": ["H145–H146"], "bonds_to_break": ["Ge11–H145", "Sn10–H146"]}, "outcome": "One saddle was found on the path.", "values": [{"quantity": "barrier", "definition": "The energy of the saddle less that of the surface before the step.", "eV": {"r²SCAN+rVV10": 1.5, "HSE06-D3(BJ)": 1.59, "rev-vdW-DF2": 1.2, "RPBE": 1.27}, "agreement": "The slab's 3 methods with dispersion span 0.39 eV, or 26% of r²SCAN+rVV10's value.", "zero_point_term_to_add_eV": {"r²SCAN+rVV10": -0.11}}, {"quantity": "reverse barrier", "definition": "The energy of the saddle less that of the path's end.", "eV": {"r²SCAN+rVV10": 1.02, "HSE06-D3(BJ)": 1.17, "rev-vdW-DF2": 1.03, "RPBE": 1.19}, "agreement": "The slab's 3 methods with dispersion span 0.15 eV, or 15% of r²SCAN+rVV10's value.", "zero_point_term_to_add_eV": {"r²SCAN+rVV10": -0.06}}, {"quantity": "reaction energy", "definition": "The energy of the products apart less that of the surface before the step. It's negative where the step releases energy. The surface after is the lowest of 3 relaxed forms.", "eV": {"r²SCAN+rVV10": 0.48, "HSE06-D3(BJ)": 0.42, "rev-vdW-DF2": 0.15, "RPBE": -0.01}, "agreement": "The slab's 3 methods with dispersion agree on the sign, and span 0.33 eV, or 69% of r²SCAN+rVV10's value.", "zero_point_term_to_add_eV": {"r²SCAN+rVV10": -0.1}}, {"quantity": "reaction energy before anything leaves", "definition": "The energy of the path's end less that of the surface before the step.", "eV": {"r²SCAN+rVV10": 0.49, "HSE06-D3(BJ)": 0.42, "rev-vdW-DF2": 0.17, "RPBE": 0.07}, "agreement": "The slab's 3 methods with dispersion agree on the sign, and span 0.32 eV, or 65% of r²SCAN+rVV10's value. RPBE, without dispersion, has the same sign as r²SCAN+rVV10.", "zero_point_term_to_add_eV": {"r²SCAN+rVV10": -0.06}}, {"quantity": "desorption energy of what leaves", "definition": "The energy of the products apart less that of the path's end. It includes the surface's relaxation afterwards, and no barrier to it was searched for.", "eV": {"r²SCAN+rVV10": -0.01, "HSE06-D3(BJ)": 0.01, "rev-vdW-DF2": -0.02, "RPBE": -0.08}, "agreement": "The slab's 3 methods with dispersion lie on both sides of zero, and span 0.03 eV.", "zero_point_term_to_add_eV": {"r²SCAN+rVV10": -0.04}}], "rate_constants": {"about": "log₁₀ of rates in s⁻¹ over one saddle at one site, by harmonic transition-state theory. Each takes its method's energies, and r²SCAN+rVV10's quantum vibrations of the atoms that the zero-point terms cover, with those under 50 cm⁻¹ raised to that. The spread is that of the methods with dispersion. It isn't the whole error, since tunnelling, other paths, anharmonic motion and the other atoms' entropy are left out. None is given where a barrier is too low for the theory, or from a molecule that the method binds by under 3kT. They haven't been checked against measurements, and aren't rates of growth or etching.", "tables": [{"of": "From the surface before the step over the saddle.", "rates": [{"celsius": 300, "log10_per_second": {"r²SCAN+rVV10": 0.9, "HSE06-D3(BJ)": 0.2, "rev-vdW-DF2": 3.6, "RPBE": 3.0}, "spread_in_decades": 3.4}, {"celsius": 400, "log10_per_second": {"r²SCAN+rVV10": 2.8, "HSE06-D3(BJ)": 2.2, "rev-vdW-DF2": 5.1, "RPBE": 4.6}, "spread_in_decades": 2.9}, {"celsius": 500, "log10_per_second": {"r²SCAN+rVV10": 4.2, "HSE06-D3(BJ)": 3.6, "rev-vdW-DF2": 6.2, "RPBE": 5.7}, "spread_in_decades": 2.6}]}]}, "states": {"about": "All of these are r²SCAN+rVV10's, unless a key names another method. An atom's number is its place in the cell, and a bonded neighbour is any atom within about 1.3 times the sum of the covalent radii, which at a saddle can be a mere contact. Energies count from the surface before the step, with any arriving gas far away. An imaginary wavenumber is from DFT's curvature along a direction that the optimiser's model gave, so its size is a lower limit. Stiff vibrations are the harmonic ones above 1300 cm⁻¹, of the atoms around the reacting bonds alone. Bader's charges are left out where their basins were doubtful, and on a slab with covalent bonds between like atoms, where their signs can mislead. Löwdin's are on another scale, and are too positive by the electrons that their orbitals miss, as their mean shows. A slab's gap and edges are those of the whole thin slab at its k-points, surface states and underside included, so they aren't the material's own. Those points omit Γ, so they can overstate even the slab's gap, and serve only to compare states. Where a molecule has no bound empty level, its LUMO is a state of its box. The dipole is the whole cell's, and is positive where its positive end is on top.", "in_order": [{"state": "the surface before the step", "is": "a minimum", "energy_eV": 0.0, "lengths_Å": {"H145–H146": 4.45, "Ge11–H145": 1.54, "Sn10–H146": 1.73}, "stiff_vibrations_per_cm": [1816, 2064], "bonded_neighbours_Å": {"Sn10": "H146 1.73, Ge26 2.63, Ge22 2.63, Ge9 2.76", "Ge11": "H145 1.54, Ge23 2.45, Ge27 2.45, Ge12 2.50", "H145": "Ge11 1.54", "H146": "Sn10 1.73"}, "loewdin_charges_e": {"Sn10": 0.3, "Ge11": 0.12, "H145": 0.0, "H146": -0.09, "mean of all atoms": 0.03}, "gap_eV": {"r²SCAN+rVV10": 0.5, "HSE06-D3(BJ)": 0.83}, "band_edges_from_the_vacuum_eV": {"r²SCAN+rVV10": {"highest_filled": -5.08, "lowest_empty": -4.58}, "HSE06-D3(BJ)": {"highest_filled": -5.18, "lowest_empty": -4.35}}, "dipole_e_Å": -0.12}, {"state": "the path's start", "is": "a minimum", "energy_eV": 0.0, "lengths_Å": {"H145–H146": 4.46, "Ge11–H145": 1.54, "Sn10–H146": 1.73}}, {"state": "the saddle", "is": "a saddle", "energy_eV": 1.5, "lengths_Å": {"H145–H146": 1.21, "Ge11–H145": 1.77, "Sn10–H146": 2.0}, "angles_deg": {"Ge11–H145–H146": 152, "Sn10–H146–H145": 156}, "imaginary_wavenumber_per_cm": 1284, "bonded_neighbours_Å": {"Sn10": "H146 2.00, Ge22 2.61, Ge26 2.61, Ge9 3.00", "Ge11": "H145 1.77, Ge23 2.45, Ge27 2.45, Ge12 2.68", "H145": "Ge11 1.77", "H146": "Sn10 2.00"}, "loewdin_charges_e": {"Sn10": 0.27, "Ge11": 0.04, "H145": 0.03, "H146": -0.08, "mean of all atoms": 0.03}, "gap_eV": {"r²SCAN+rVV10": 0.54, "HSE06-D3(BJ)": 0.86}, "dipole_e_Å": -0.05}, {"state": "the path's end", "is": "a minimum", "energy_eV": 0.49, "lengths_Å": {"H145–H146": 0.75, "Ge11–H145": 4.0, "Sn10–H146": 3.2}, "stiff_vibrations_per_cm": [4369], "bonded_neighbours_Å": {"Sn10": "Ge26 2.62, Ge22 2.62, Ge9 2.73", "Ge11": "Ge27 2.53, Ge23 2.53, Ge12 2.53", "H145": "H146 0.75", "H146": "H145 0.75"}, "loewdin_charges_e": {"Sn10": 0.42, "Ge11": -0.1, "H145": 0.04, "H146": 0.04, "mean of all atoms": 0.03}, "gap_eV": {"r²SCAN+rVV10": 0.75, "HSE06-D3(BJ)": 1.09}, "dipole_e_Å": -0.03}, {"state": "the surface after the step", "is": "a minimum", "bonded_neighbours_Å": {"Sn10": "Ge22 2.72, Ge26 2.72, Ge9 2.75", "Ge11": "Ge27 2.44, Ge23 2.44, Ge12 2.53"}, "loewdin_charges_e": {"Sn10": 0.09, "Ge11": 0.2, "mean of all atoms": 0.03}, "gap_eV": {"r²SCAN+rVV10": 0.74, "HSE06-D3(BJ)": 1.09}, "band_edges_from_the_vacuum_eV": {"r²SCAN+rVV10": {"highest_filled": -5.12, "lowest_empty": -4.38}, "HSE06-D3(BJ)": {"highest_filled": -5.21, "lowest_empty": -4.12}}, "dipole_e_Å": -0.07}, {"state": "the leaving gas", "is": "a molecule of H₂", "lengths_Å": {"H145–H146": 0.74}, "stiff_vibrations_per_cm": [4432], "bonded_neighbours_Å": {"H145": "H146 0.74", "H146": "H145 0.74"}, "loewdin_charges_e": {"H145": 0.04, "H146": 0.04, "mean of all atoms": 0.04}, "homo_lumo_gap_eV": {"r²SCAN+rVV10": 10.91, "HSE06-D3(BJ)": 11.49}}]}, "structures": {"about": "Positions in Å of the reacting groups and the atoms that hold them, with the vacuum along +z. The slab is periodic in its plane, so two bonded atoms may be printed a cell apart. The minima and saddles are r²SCAN+rVV10's.", "the path's start": "Ge9 0.42 8.00 15.85; Sn10 3.16 8.00 15.56; Ge11 8.77 8.00 15.27; Ge12 11.25 8.00 14.90; Ge22 3.88 5.88 14.17; Ge23 8.04 6.00 14.05; Ge26 3.87 10.12 14.17; Ge27 8.04 10.00 14.05; H145 8.41 8.00 16.76; H146 3.97 8.00 17.09", "the saddle": "Ge9 0.72 8.00 15.96; Sn10 3.69 8.00 15.49; Ge11 8.29 8.00 15.38; Ge12 10.96 8.00 15.09; Ge22 3.95 5.83 14.07; Ge23 8.01 6.01 13.98; Ge26 3.95 10.18 14.07; Ge27 8.01 9.99 13.98; H145 6.74 8.00 16.25; H146 5.53 8.00 16.27", "the path's end": "Ge9 0.35 8.00 15.83; Sn10 2.98 8.00 15.12; Ge11 8.63 8.00 15.74; Ge12 11.02 8.00 14.91; Ge22 3.94 5.78 14.12; Ge23 8.09 6.13 14.13; Ge26 3.93 10.22 14.12; Ge27 8.09 9.87 14.13; H145 5.09 8.13 17.60; H146 4.44 8.14 17.96"}, "run_times": ["relaxations with the learned potential PET-MAD and D3(BJ) (146 atoms): 48 s on 8 vCPUs (AMD EPYC).", "r²SCAN+rVV10 relaxation in our DFT code, with the learned potential PET-MAD choosing the steps, 10 runs (144 to 148 atoms): 94 to 1,960 s each on 16 vCPUs (AMD EPYC, Intel Xeon).", "r²SCAN+rVV10 single point in our DFT code, with a search for lower electronic states, 12 runs (144 to 146 atoms): 218 to 1,262 s each on 16 vCPUs (AMD EPYC, AMD EPYC 9755, Intel Xeon).", "search for the step's paths with the learned potential PET-MAD and D3(BJ) (146 atoms): 722 s on 16 vCPUs (AMD EPYC).", "r²SCAN+rVV10 search for saddles and their ends in our DFT code, with the learned potential PET-MAD choosing the steps (146 atoms): 4,059 s on 16 vCPUs (AMD EPYC).", "r²SCAN+rVV10 relaxation of a molecule in our DFT code, with the learned potential PET-MAD choosing the steps (2 atoms): 15 s on 8 vCPUs (AMD EPYC).", "r²SCAN+rVV10 single point of a molecule in our DFT code, with a search for lower electronic states (2 atoms): 26 s on 8 vCPUs (AMD EPYC 9755).", "rev-vdW-DF2 single point of a molecule in our DFT code, with a search for lower electronic states (2 atoms): 9 s on 8 vCPUs (AMD EPYC).", "RPBE single point of a molecule in our DFT code, with a search for lower electronic states (2 atoms): 8 s on 8 vCPUs (AMD EPYC 9755).", "HSE06-D3(BJ) single point of a molecule in our DFT code, with a search for lower electronic states (2 atoms): 8 s on 8 vCPUs (AMD EPYC).", "rev-vdW-DF2 single point in our DFT code, with a search for lower electronic states (146 atoms): 295 s on 16 vCPUs (AMD EPYC 9755).", "RPBE single point in our DFT code, with a search for lower electronic states (146 atoms): 302 s on 16 vCPUs (Intel Xeon).", "HSE06-D3(BJ) single point in our DFT code, with a search for lower electronic states (146 atoms): 36 s on one H100.", "rev-vdW-DF2 single points on 3 structures in our DFT code, with a search for lower electronic states (146 atoms): 717 s on 16 vCPUs (Intel Xeon 6975P-C).", "RPBE single points on 3 structures in our DFT code, with a search for lower electronic states (146 atoms): 724 s on 16 vCPUs (AMD EPYC 9755).", "HSE06-D3(BJ) single points on 3 structures in our DFT code, with a search for lower electronic states (146 atoms): 104 s on one H100.", "r²SCAN+rVV10 force constants by finite differences in our DFT code, 4 runs (144 to 146 atoms): 1,204 to 2,609 s each on 16 vCPUs (AMD EPYC, AMD EPYC 9755, Intel Xeon 6975P-C).", "r²SCAN+rVV10 force constants by finite differences in our DFT code (2 atoms): 19 s on 8 vCPUs (AMD EPYC)."]}